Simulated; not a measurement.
{"formula": "PdS", "space_group": "P4_2/m", "property": "point defect", "of": {"defect": "As on S's site"}, "method": {"name": "r²SCAN supercell at one k-point, searched from several starting structures in PBEsol, corrected for its size, and set against HSE06's band edges", "program": "VASP 6.6.1, with our DFT code for the band edges and the permittivity, and pydefect 0.10.1 for the correction", "known_error": "Twenty-four acceptors' levels were 0.26 eV from measured ones on average, and mostly too deep; formation energies were 0.5 eV off for Schottky and Frenkel pairs, nearly all in halides, and a like calculation of neutral oxygen vacancies was 0.8 eV off."}, "caution": "Some of these results are doubtful; see the notes after them.", "structure": {"cell": {"a": 6.474, "c": 6.636}, "sites": [["Pd", "2c", 0, 0.5, 0], ["Pd", "2e", 0, 0, 0.25], ["Pd", "4j", 0.4681, 0.2573, 0], ["S", "8k", 0.193, 0.3079, 0.2287]], "relaxed_in": "r²SCAN", "starting_structure": "a measured one from the Crystallography Open Database"}, "values": {"host_band_gap_eV": 0.85, "stable_charges": [1, 0, -1], "transition_levels": [{"charges": "+1/0", "above_valence_band_eV": 0.74, "below_conduction_band_eV": 0.11}, {"charges": "0/-1", "above_valence_band_eV": 0.85, "below_conduction_band_eV": 0.01}], "formation_energy_with_fermi_level_at_valence_band_top_eV": {"+1": 0.25, "0": 0.99, "-1": 1.84}, "formation_energy_with_fermi_level_in_mid_gap_eV": 0.68, "growth_for_these_energies": {"favours_the_defect": "most", "chemical_potentials_from_elements_at_0_K_eV": {"As": -0.32, "S": -0.53}, "in_equilibrium_with": ["solid PdAs₂ from the Materials Project", "solid Pd₇As₃ (structure by analogy)"]}, "unpaired_electrons": {"+1": 0, "0": 1, "-1": 0}}, "ground_state": {"method": "r²SCAN", "program": "our DFT code", "energy_above_hull_meV_per_atom": 0, "magnetic_order": "none"}, "notes_on_the_results": {"notes": ["Charges from +1 to −1 were calculated, in a supercell of 64 atoms whose images lie 11.3 Å apart. There, at one mean-value k-point, away from Γ, VASP relaxed seven defect structures with PBEsol, and then, with r²SCAN, the best at each charge that the defect held. A relaxation stops, often at its first step in the second functional, once it is predicted to gain under 4 meV more in the first or 8 meV in the second, and that gain is counted. One that runs out of steps may have up to 50 meV left. The size correction (after Kumagai and Oba) uses a static permittivity of 18 to 20 by axis, from our DFT code's perturbation theory with r²SCAN. That functional gives this crystal a direct gap of only 0.29 eV, so the permittivity is a rough one, from a coarse k-mesh that avoids the points of high symmetry.", "Aligned by the mean electrostatic potential, HSE06's valence-band top lies 0.56 eV below r²SCAN's, and its conduction-band bottom 0.14 eV above r²SCAN's, whose gap is 0.15 eV with the supercell's settings. Unless it is said below, a deep level stays put while those edges move, so its depth changes by that edge's shift.", "At a charge of −1, it has 4 Pd at 2.37 to 2.40 Å, where S had 4 Pd at 2.33 to 2.36 Å. At a charge of 0, with one unpaired electron and 60% of the atoms' spin on one As, three Pd and two S, it has 4 Pd at 2.36 to 2.44 Å, where S had 4 Pd at 2.33 to 2.36 Å. At a charge of +1, it has 4 Pd at 2.34 to 2.50 Å, where S had 4 Pd at 2.33 to 2.36 Å, and lies 0.3 Å off the site.", "Not every starting structure settled in the search for a distortion that traps an electron at a charge of +1, so a lower state at a charge of 0 may have been missed.", "The level (0/−1) lies inside r²SCAN's own conduction band, and would leave the gap if it moved with that edge to HSE06's. The level (0/−1) lies so near the conduction-band bottom that the charge −1 may not be stable. The charge 0 is stable by only 0.05 eV, which is within this method's error, so it may not be stable at all. Only the nearest neighbours are listed, so longer bonds may be left out.", "The remaining notes are on the crystal's structure and ground state.", "In r²SCAN, a gap as narrow as this crystal's is often half the real one, or less."]}, "run_times": {"this_property": ["Our DFT code, r²SCAN single point (16 atoms, 36 k-points): 7 s on 4 vCPUs (Intel Xeon 6975P-C).", "Our DFT code, HSE06 single point with band energies (16 atoms, 54 k-points, bands at 4 k-points): 82 s on 16 vCPUs (AMD EPYC).", "Our DFT code, HSE06 single point (16 atoms, 54 k-points): 77 s on 16 vCPUs (Intel Xeon).", "Our DFT code, r²SCAN single point with band energies (16 atoms, 5×5×5 k-mesh, bands at 4 k-points): 16 s on 4 vCPUs (Intel Xeon Platinum 8488C).", "Our DFT code, r²SCAN DFPT permittivity and Born charges with their ground state (16 atoms, 32 k-points): 11 min on 4 vCPUs (Intel Xeon Platinum 8488C).", "Our DFT code, r²SCAN DFPT Γ-point phonons with their ground state (16 atoms, 32 k-points): 68 min on 4 vCPUs (Intel Xeon Platinum 8259CL).", "pydefect, finite-size charge corrections, 6 runs: 2 to 3 s each on 4 vCPUs (AMD EPYC), summing to 16 s.", "Its runs, timed or not, include those on the perfect crystal, and any on an element, but not those behind its hull of competing phases."]}}